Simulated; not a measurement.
{"formula": "ZrCo2B2", "space_group": "I4/mmm", "property": "electric field gradients and quadrupole couplings", "method": {"name": "r²SCAN", "program": "dft", "known_error": "In our tests on 74 crystals, 83 quadrupole couplings of various elements lay typically 10% from the measured ones, and within 25% four times in five, though small ones can be far off."}, "notes": ["The gradients are for atoms at rest. Vzz is the tensor's principal value of largest size. A coupling is the size of eQVzz/h, for the isotope's tabulated quadrupole moment Q (Stone, IAEA, INDC(NDS)-0833, 2021).", "The remaining notes are on the crystal's structure and ground state.", "r²SCAN puts the magnetic metals Cr, Fe and Co too low in energy beside many of their compounds, so one that has been made can seem unstable, most of all where that element is among its competing phases."], "caution": "Some of these results are doubtful; see the notes after them.", "structure": {"cell": {"a": 3.461, "c": 8.522}, "sites": [["Zr", "2a", 0, 0, 0], ["Co", "4d", 0, 0.5, 0.25], ["B", "4e", 0, 0, 0.3801]], "relaxed_in": "r²SCAN", "starting_structure": "a calculated one, made by putting other elements into a structure from the Materials Project or the Crystallography Open Database and relaxing it with the learned potential PET-OMat"}, "values": {"sites": {"Zr": {"Vzz_1e21_V_per_m2": -7.26, "asymmetry": 0.0, "isotope": "91Zr", "quadrupole_coupling_size_MHz": 30.9, "highest_NQR_line_MHz": 9.27}, "Co": {"Vzz_1e21_V_per_m2": 0.8, "asymmetry": 0.0, "isotope": "59Co", "quadrupole_coupling_size_MHz": 8.13, "highest_NQR_line_MHz": 1.74}, "B": {"Vzz_1e21_V_per_m2": 0.41, "asymmetry": 0.0, "Vzz_axis": "along c (towards a neighbouring B)", "isotope": "11B", "quadrupole_coupling_size_MHz": 0.405, "highest_NQR_line_MHz": 0.202}}}, "ground_state": {"method": "r²SCAN", "program": "dft", "energy_above_hull_meV_per_atom": 25, "magnetic_order": "none"}, "notes_on_the_results": {"notes": ["By Löwdin's projections, B's p orbital along the axis of Vzz holds 0.87 electrons, and the two across it 0.95 each on average. These counts move charge from anions to cations, so they compare only between sites with like neighbours, and to about 0.03 electron. In our tests an imbalance of under 0.2 electron followed the gradient poorly.", "At Zr and Co, a coarser mesh of k-points may change the gradient by up to a quarter, or by 0.04 × 10²¹ V/m² where it is small."]}, "run_times": {"this_property": ["r²SCAN single point with electric field gradients, 2 runs (5 atoms): 15 s (3,888 k-points) and 19 s (7,776 k-points) on 4 vCPUs (AMD EPYC).", "r²SCAN single point (5 atoms, 1,600 k-points): 8 s on 4 vCPUs (AMD EPYC).", "Together these used 2.8 vCPU-minutes."]}}